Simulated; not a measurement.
{"formula": "CrN", "space_group": "Fm-3m", "property": "the optical frequencies, with the atoms that move in each", "method": {"name": "lattice dynamics at Γ, starting from the crystal as relaxed in LAK", "program": "VASP 6.6.1", "run_in": "LAK", "as_run": ["VASP calculated the vibrations at Γ from displacements in LAK, for the relaxed crystal, in its magnetic order and averaged over that order's domains."], "in_general": "The harmonic frequencies at the zone centre of the primitive cell are calculated in the ground state's own method and magnetic order, for a metal or an insulator. They leave out the longitudinal shift, anharmonicity and the rest of the zone, so they can't show that a crystal is stable. Against 15 or more crystals' measurements, r²SCAN's and HSE06's highest frequency was typically 2 or 3% off, more if soft. Our DFT code gives the force constants, or VASP the forces on displaced atoms, from which our own scripts take them. The scripts impose the crystal's symmetry and the acoustic sum rule, and find the modes."}, "notes": ["VASP calculated the vibrations at Γ from displacements in LAK, for the relaxed crystal, in its magnetic order and averaged over that order's domains."], "structure": {"cell": {"a": 4.19}, "sites": [["Cr", "4a", 0, 0, 0], ["N", "4b", 0.5, 0.5, 0.5]], "relaxed_in": "LAK", "starting_structure": "a measured one from the Crystallography Open Database"}, "values": {"lowest_optical_vibration_at_Γ_in_cm⁻¹": 413, "highest_vibration_at_Γ_without_the_longitudinal_shift_in_cm⁻¹": 413}, "notes_on_the_results": {"notes": ["Optical vibrations at Γ in cm⁻¹: 413 (×3). Its kinetic energy is 79% N and 21% Cr. In a polar crystal these are the transverse frequencies.", "Each element's frequency in cm⁻¹, if one of its atoms moved in every primitive cell, all in step, with the other atoms held, as a root mean square over sites and directions: Cr 190 and N 367. That leaves out the forces between an atom and its own copies, the nearest 3.0 Å away, so an atom that moved alone could be far faster. The root mean square of all the frequencies at Γ, with the three acoustic ones as zero, is 292 cm⁻¹."]}, "run_times": {"this_calculation": ["VASP, LAK forces in one displaced cell for Γ phonons, 8 runs (8 atoms, 320 k-points, spin-polarised): 1.9 to 7.3 min each on 16 vCPUs, summing to 32 min."]}}